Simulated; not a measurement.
{"material": "amorphous Al₀.₉Ga₀.₁O₁.₅ on GaN", "family": "amorphous insulators on GaN and silicon carbide", "design": {"channel": "GaN", "host": "Al", "guest": "Ga", "share": 0.1, "nitrogen": 0}, "what": "one cell of amorphous Al₀.₉Ga₀.₁O₁.₅", "formula": "Al45Ga5O75", "method": "Quenched from the melt with the learned potential PET-MAD, which also gave the vibrations, and relaxed with its cell in r²SCAN (our DFT code). The gap with vibrations is from one snapshot, so its difference from the gap at rest is noisy. A gap is at Γ. It passes over one filled level for every 20 anions, and up to as many empty ones that are spread over fewer than ten atoms. Our DFT code is version 0.2.0, and VASP is version 6.6.1, in our patched build r10. PET-MAD gives forces in two ways, as the gradient of its energy and by a quicker direct prediction, which needn't agree with it. This cell was quenched with the gradient, and the glasses in the method's own check against measurements with the direct forces. The optical permittivity is from r²SCAN in VASP.", "check_against_measurements": {"summary": "Barriers for holes were compared with 18 photoemission values from three groups, mostly of simple oxides on GaN. A change of insulator within one group's values was 0.63 eV off, against 1.03 eV for predicting no change, but among the metal oxides alone it was hardly better than predicting no change. Barriers for electrons failed the same check (1.6 eV off, no better than no change), and oxynitrides, the interface's own dipole and the other properties are unchecked.", "properties": {"barrier for holes": {"bar": "missed, with an error in a change of 0.63 eV, where 0.5 was allowed and predicting no change gives 1.03", "least_change_taken_as_resolved": "0.65 eV"}}, "failed": {"barrier for electrons": "an error in a change of 1.63 eV, against a bar of 0.50 and 1.60 for predicting no change"}}, "known_limit": "Against 12 measured cases on GaN and SiC, ten of this method's conduction edges were within about 0.8 eV, as often high as low. MgO's was about 3 eV too low, and that of an oxide of Al and Ti 1.5 eV too high. So a change in the barrier for electrons between insulators was no better than predicting none.", "caveats": ["By our own rule, a cell is partly crystallised if its cations' strongest Bragg peak is over half a perfect crystal's. Glassy ones have 0.15 to 0.4 of it, and some lie between.", "The hybrid's gaps of these glasses can miss those of real films by about 2 eV either way. Silica's is 9.9 eV against a measured 8.9 (Afanas'ev and Stesmans, 2000), and MgO's barriers on GaN are 2.3 eV for holes and 0.1 for electrons, against a measured 1.2 and 2.8 (Supardan and colleagues, 2019)."], "quench_ps": 13.8, "partly_crystallised": false, "density_g_cm3": 3.148, "optical_permittivity_zz": 2.76, "gap_ev": {"r2scan": 3.785, "hse06": 4.892, "dielectric_dependent_pbe0": 6.762, "dielectric_dependent_pbe0_with_vibrations": 6.644}, "cations": {"Al": {"anions_around": 4.511, "median_bond_angstrom": 1.805}, "Ga": {"anions_around": 4.2, "median_bond_angstrom": 1.902}}, "largest_force_left_ev_angstrom": 0.037, "structure_from_learned_potential": {"lattice_angstrom": [[11.362, 0.0, 0.0], [0.0, 11.362, 0.0], [0.0, 0.0, 11.362]], "sites_fractional": [["O", 0.0744, 0.6407, 0.0147], ["O", 0.9014, 0.4297, 0.406], ["O", 0.1582, 0.3589, 0.633], ["O", 0.1995, 0.7798, 0.6325], ["Al", 0.0084, 0.2706, 0.8738], ["Al", 0.7155, 0.7688, 0.5528], ["Al", 0.8757, 0.6448, 0.6974], ["Al", 0.1164, 0.7011, 0.3078], ["O", 0.5626, 0.153, 0.5648], ["O", 0.0035, 0.7189, 0.7718], ["Al", 0.312, 0.8002, 0.1707], ["Al", 0.6447, 0.044, 0.6366], ["Ga", 0.22, 0.1473, 0.3525], ["O", 0.6097, 0.3326, 0.7441], ["O", 0.5785, 0.7491, 0.6314], ["O", 0.0603, 0.1371, 0.8094], ["O", 0.6794, 0.5871, 0.9964], ["Al", 0.5662, 0.3241, 0.5916], ["Al", 0.7723, 0.3608, 0.7302], ["Al", 0.5441, 0.1303, 0.0754], ["O", 0.3862, 0.6769, 0.5618], ["Al", 0.6546, 0.2891, 0.2496], ["Al", 0.0649, 0.1937, 0.1021], ["Al", 0.1958, 0.3998, 0.9163], ["O", 0.2265, 0.9252, 0.1629], ["Al", 0.8013, 0.5225, 0.9181], ["Al", 0.3045, 0.8616, 0.8898], ["Al", 0.3924, 0.127, 0.552], ["O", 0.5132, 0.4243, 0.9679], ["O", 0.0034, 0.072, 0.1912], ["O", 0.6855, 0.08, 0.0844], ["O", 0.7471, 0.361, 0.9146], ["O", 0.1314, 0.2917, 0.9973], ["Al", 0.067, 0.9352, 0.1376], ["O", 0.7041, 0.3649, 0.1273], ["Ga", 0.488, 0.0721, 0.2884], ["O", 0.677, 0.9309, 0.5367], ["O", 0.9568, 0.2981, 0.1861], ["Al", 0.9188, 0.5711, 0.4791], ["Ga", 0.4415, 0.0796, 0.8267], ["O", 0.8574, 0.6813, 0.1605], ["O", 0.5713, 0.6714, 0.4025], ["O", 0.798, 0.6304, 0.5539], ["Al", 0.2139, 0.8816, 0.5086], ["Al", 0.4629, 0.8594, 0.6534], ["Al", 0.0151, 0.3846, 0.2992], ["Al", 0.5381, 0.5135, 0.3878], ["O", 0.3866, 0.5339, 0.3686], ["Al", 0.5677, 0.7089, 0.2513], ["O", 0.0073, 0.8798, 0.9997], ["O", 0.1463, 0.008, 0.4054], ["O", 0.9001, 0.4698, 0.0299], ["O", 0.9802, 0.6741, 0.3846], ["O", 0.2152, 0.5727, 0.7561], ["O", 0.5376, 0.9785, 0.7351], ["O", 0.049, 0.9036, 0.5677], ["O", 0.0337, 0.8215, 0.2414], ["O", 0.2309, 0.7624, 0.4], ["Al", 0.2781, 0.0549, 0.0894], ["O", 0.7712, 0.0563, 0.7277], ["Al", 0.3749, 0.6816, 0.4024], ["Al", 0.3009, 0.68, 0.6935], ["Al", 0.0765, 0.8402, 0.7063], ["O", 0.6453, 0.7881, 0.1409], ["O", 0.3651, 0.9441, 0.5563], ["O", 0.8207, 0.9286, 0.2192], ["O", 0.224, 0.6727, 0.1944], ["Al", 0.0657, 0.0003, 0.8932], ["O", 0.5627, 0.4834, 0.5481], ["O", 0.8708, 0.0231, 0.4135], ["O", 0.7938, 0.7861, 0.7004], ["O", 0.64, 0.3879, 0.3658], ["O", 0.2358, 0.1723, 0.5367], ["O", 0.6178, 0.9863, 0.3013], ["Al", 0.7519, 0.7211, 0.0378], ["O", 0.3112, 0.7619, 0.0117], ["O", 0.3499, 0.0027, 0.9369], ["O", 0.4485, 0.574, 0.7601], ["Al", 0.4008, 0.4833, 0.8701], ["Al", 0.8877, 0.7771, 0.2859], ["O", 0.3162, 0.3588, 0.8209], ["O", 0.4125, 0.3077, 0.5757], ["Al", 0.5987, 0.3162, 0.8934], ["O", 0.859, 0.6736, 0.9305], ["O", 0.5271, 0.1813, 0.9296], ["O", 0.7475, 0.8712, 0.9652], ["O", 0.9936, 0.5515, 0.6136], ["Ga", 0.8649, 0.0904, 0.2627], ["Al", 0.7067, 0.9332, 0.1131], ["Al", 0.9691, 0.576, 0.1166], ["O", 0.7768, 0.7942, 0.3969], ["Al", 0.9965, 0.7421, 0.9258], ["Al", 0.848, 0.3265, 0.0613], ["Al", 0.7336, 0.9421, 0.3918], ["Al", 0.6056, 0.4856, 0.0828], ["O", 0.8937, 0.268, 0.7563], ["O", 0.9553, 0.9545, 0.7824], ["O", 0.8101, 0.5143, 0.7633], ["Al", 0.5141, 0.6064, 0.6242], ["Al", 0.1052, 0.2495, 0.5388], ["O", 0.1629, 0.8904, 0.8338], ["O", 0.7743, 0.2182, 0.3212], ["Al", 0.9265, 0.1163, 0.7189], ["O", 0.2183, 0.1695, 0.1899], ["O", 0.354, 0.1447, 0.7146], ["O", 0.0623, 0.4177, 0.8359], ["O", 0.7398, 0.324, 0.5763], ["O", 0.0532, 0.5204, 0.2335], ["Al", 0.7767, 0.339, 0.4316], ["Al", 0.2246, 0.6338, 0.0457], ["O", 0.427, 0.7756, 0.2671], ["O", 0.3812, 0.12, 0.3895], ["O", 0.5641, 0.5571, 0.209], ["Al", 0.0093, 0.02, 0.4814], ["O", 0.2869, 0.5108, 0.9813], ["O", 0.3798, 0.7987, 0.7728], ["Al", 0.3, 0.2913, 0.677], ["Al", 0.102, 0.4884, 0.702], ["Ga", 0.7976, 0.9057, 0.8091], ["O", 0.1323, 0.0608, 0.0209], ["O", 0.4316, 0.0383, 0.135], ["O", 0.531, 0.2177, 0.2053], ["O", 0.9909, 0.1468, 0.5736], ["O", 0.099, 0.2828, 0.386], ["O", 0.9258, 0.2106, 0.9936]]}, "structure_after_r2scan": {"lattice_angstrom": [[11.5, 0.159, -0.164], [0.159, 11.066, 0.003], [-0.164, 0.003, 11.457]], "sites_fractional": [["O", 0.0758, 0.6367, 0.0168], ["O", 0.9012, 0.4333, 0.407], ["O", 0.1579, 0.3628, 0.635], ["O", 0.2002, 0.7729, 0.6334], ["Al", 0.0084, 0.2722, 0.8762], ["Al", 0.6882, 0.751, 0.5165], ["Al", 0.8669, 0.6502, 0.6964], ["Al", 0.1113, 0.6905, 0.3025], ["O", 0.5588, 0.1476, 0.5625], ["O", 0.0026, 0.7154, 0.7728], ["Al", 0.3156, 0.7947, 0.1743], ["Al", 0.6446, 0.0351, 0.6347], ["Ga", 0.2162, 0.1466, 0.356], ["O", 0.6129, 0.3288, 0.7417], ["O", 0.5722, 0.741, 0.6242], ["O", 0.0643, 0.138, 0.8096], ["O", 0.679, 0.5936, 0.992], ["Al", 0.5635, 0.3168, 0.5915], ["Al", 0.7703, 0.3596, 0.7271], ["Al", 0.5371, 0.1436, 0.0782], ["O", 0.3803, 0.6629, 0.558], ["Al", 0.6624, 0.29, 0.2455], ["Al", 0.0656, 0.1958, 0.1049], ["Al", 0.1963, 0.3953, 0.9167], ["O", 0.2305, 0.9242, 0.1682], ["Al", 0.7992, 0.5256, 0.9153], ["Al", 0.3075, 0.8569, 0.8908], ["Al", 0.3901, 0.121, 0.5533], ["O", 0.5157, 0.4282, 0.964], ["O", 0.009, 0.0712, 0.1932], ["O", 0.6805, 0.0965, 0.0894], ["O", 0.7467, 0.3612, 0.9143], ["O", 0.1303, 0.2932, 0.0009], ["Al", 0.0722, 0.9334, 0.1354], ["O", 0.707, 0.3677, 0.1246], ["Ga", 0.4871, 0.0874, 0.2911], ["O", 0.6727, 0.922, 0.5299], ["O", 0.9575, 0.3027, 0.1853], ["Al", 0.9183, 0.5784, 0.4795], ["Ga", 0.4439, 0.0749, 0.8298], ["O", 0.8546, 0.6817, 0.159], ["O", 0.5959, 0.6711, 0.403], ["O", 0.7961, 0.6355, 0.55], ["Al", 0.2101, 0.8769, 0.5116], ["Al", 0.463, 0.8562, 0.6571], ["Al", 0.0113, 0.3881, 0.3013], ["Al", 0.549, 0.5144, 0.3851], ["O", 0.4005, 0.5313, 0.3617], ["Al", 0.5742, 0.7177, 0.253], ["O", 0.0121, 0.8803, 0.9972], ["O", 0.1432, 0.0057, 0.4106], ["O", 0.901, 0.4688, 0.0261], ["O", 0.979, 0.6813, 0.3866], ["O", 0.2174, 0.5717, 0.7634], ["O", 0.5415, 0.974, 0.7352], ["O", 0.049, 0.9042, 0.5745], ["O", 0.0335, 0.8154, 0.2317], ["O", 0.2219, 0.7544, 0.4009], ["Al", 0.2774, 0.0574, 0.0951], ["O", 0.7707, 0.0588, 0.7217], ["Al", 0.3608, 0.6744, 0.4009], ["Al", 0.3052, 0.6714, 0.6941], ["Al", 0.0797, 0.8339, 0.7087], ["O", 0.6427, 0.7988, 0.1393], ["O", 0.3625, 0.9388, 0.5578], ["O", 0.8239, 0.9344, 0.2127], ["O", 0.2289, 0.667, 0.1972], ["Al", 0.0686, 0.9997, 0.8941], ["O", 0.5655, 0.4774, 0.5448], ["O", 0.8734, 0.019, 0.4134], ["O", 0.783, 0.784, 0.7166], ["O", 0.6507, 0.3919, 0.3611], ["O", 0.2354, 0.1727, 0.5394], ["O", 0.6202, 0.0016, 0.3028], ["Al", 0.7508, 0.7279, 0.0368], ["O", 0.3125, 0.7571, 0.0156], ["O", 0.3543, 0.9991, 0.9384], ["O", 0.4429, 0.5654, 0.7561], ["Al", 0.3945, 0.48, 0.8699], ["Al", 0.8879, 0.782, 0.2796], ["O", 0.3144, 0.3505, 0.8242], ["O", 0.4102, 0.3099, 0.5826], ["Al", 0.6014, 0.3166, 0.8903], ["O", 0.8605, 0.6763, 0.9352], ["O", 0.5244, 0.1845, 0.9287], ["O", 0.7469, 0.8816, 0.9684], ["O", 0.9899, 0.5542, 0.6149], ["Ga", 0.873, 0.089, 0.2625], ["Al", 0.7067, 0.9444, 0.1109], ["Al", 0.9673, 0.5779, 0.1123], ["O", 0.7714, 0.7955, 0.3788], ["Al", 0.996, 0.7401, 0.9247], ["Al", 0.8466, 0.3256, 0.058], ["Al", 0.7339, 0.9484, 0.3928], ["Al", 0.6073, 0.4927, 0.0787], ["O", 0.8931, 0.2686, 0.7601], ["O", 0.9548, 0.957, 0.7855], ["O", 0.8057, 0.5159, 0.7616], ["Al", 0.5098, 0.5963, 0.6245], ["Al", 0.1041, 0.2522, 0.5413], ["O", 0.1654, 0.8861, 0.8346], ["O", 0.7834, 0.219, 0.32], ["Al", 0.928, 0.1157, 0.719], ["O", 0.2144, 0.1724, 0.1948], ["O", 0.3567, 0.1378, 0.7136], ["O", 0.0632, 0.419, 0.8353], ["O", 0.7411, 0.3173, 0.5749], ["O", 0.0522, 0.5281, 0.2373], ["Al", 0.7815, 0.3387, 0.4339], ["Al", 0.225, 0.6292, 0.0491], ["O", 0.428, 0.7737, 0.2774], ["O", 0.3774, 0.1192, 0.3917], ["O", 0.5688, 0.5655, 0.2047], ["Al", 0.009, 0.0206, 0.4848], ["O", 0.2881, 0.5046, 0.9836], ["O", 0.3819, 0.7948, 0.7733], ["Al", 0.2986, 0.2882, 0.6775], ["Al", 0.1002, 0.4941, 0.7062], ["Ga", 0.7985, 0.9092, 0.8124], ["O", 0.1349, 0.0592, 0.0232], ["O", 0.4295, 0.0511, 0.1379], ["O", 0.5288, 0.2339, 0.2083], ["O", 0.9906, 0.1514, 0.5745], ["O", 0.0958, 0.2834, 0.3887], ["O", 0.9298, 0.2083, 0.994]]}, "run_times": ["r²SCAN and HSE06 on the channel's crystal in our DFT code (4 atoms): 11 s on 16 vCPUs (Intel Xeon).", "melt and quench of the insulator on the channel with PET-MAD, 10 runs (307 atoms): 750 to 2,864 s each on 16 vCPUs (AMD EPYC, Intel Xeon).", "r²SCAN relaxation of the stack in our DFT code, 10 runs (397 atoms): 287 to 621 s each on 16 vCPUs (AMD EPYC, Intel Xeon).", "melt, quench and vibrations of the glass with PET-MAD, on its energy's gradient, 6 runs (125 atoms): 6,760 to 6,919 s each on 4 vCPUs (AMD EPYC).", "r²SCAN relaxation of the glass in our DFT code, 6 runs (125 atoms): 109 to 301 s each on 16 vCPUs (AMD EPYC).", "levels of the glass in our DFT code, once with HSE06 and twice with dielectric-dependent PBE0, 6 runs (125 atoms): 171 to 451 s each on 16 vCPUs (AMD EPYC, Intel Xeon)."]}